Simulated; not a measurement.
{"formula": "La2Pd3Ag", "space_group": "Pnma", "property": "electric field gradients and quadrupole couplings", "method": {"name": "r²SCAN", "program": "our DFT code", "known_error": "In our tests on 74 crystals, 83 quadrupole couplings of various elements lay typically 10% from the measured ones, and within 25% four times in five, though small ones can be far off."}, "notes": ["The gradients are for atoms at rest. Vzz is the tensor's principal value of largest size. A coupling is the size of eQVzz/h, for the isotope's tabulated quadrupole moment Q (Stone, IAEA, INDC(NDS)-0833, 2021). A site's number counts its element's sites in the structure's order."], "caution": "Some of these results are doubtful; see the notes after them.", "values": {"sites": {"La1": {"Vzz_1e21_V_per_m2": 4.72, "asymmetry": 0.64, "Vzz_axis": "at 81° to its shortest bond (to Pd)", "isotope": "139La", "quadrupole_coupling_size_MHz": 23.5, "highest_NQR_line_MHz": 4.82}, "La2": {"Vzz_1e21_V_per_m2": -5.83, "asymmetry": 0.97, "Vzz_axis": "at 42° to its shortest bond (to Pd)", "isotope": "139La", "quadrupole_coupling_size_MHz": 29.1, "highest_NQR_line_MHz": 5.6}, "Pd1": {"Vzz_1e21_V_per_m2": -10.7, "asymmetry": 0.21, "isotope": "105Pd", "quadrupole_coupling_size_MHz": 171, "highest_NQR_line_MHz": 50.9}, "Pd2": {"Vzz_1e21_V_per_m2": 13.7, "asymmetry": 0.11, "isotope": "105Pd", "quadrupole_coupling_size_MHz": 218, "highest_NQR_line_MHz": 65.2}, "Pd3": {"Vzz_1e21_V_per_m2": 14.0, "asymmetry": 0.12, "isotope": "105Pd", "quadrupole_coupling_size_MHz": 224, "highest_NQR_line_MHz": 66.9}, "Ag": {"Vzz_1e21_V_per_m2": 2.54, "asymmetry": 0.9}}}, "structure": {"cell": {"a": 7.44, "b": 4.021, "c": 17.679}, "sites": [["La", "4c", 0.1034, 0.25, 0.2068], ["La", "4c", 0.157, 0.25, 0.4285], ["Pd", "4c", 0.0947, 0.25, 0.6537], ["Pd", "4c", 0.2123, 0.25, 0.8095], ["Pd", "4c", 0.2685, 0.25, 0.052], ["Ag", "4c", 0.4873, 0.25, 0.5601]], "relaxed_in": "r²SCAN", "starting_structure": "a calculated one from the Alexandria database"}, "ground_state": {"method": "r²SCAN", "program": "our DFT code", "energy_above_hull_meV_per_atom": 32, "magnetic_order": "none"}, "notes_on_the_results": {"notes": ["The gradient at Pd1, Pd2 and Pd3 is what is left of large parts that cancel. In our repeats of gradients over 0.3 × 10²¹ V/m² that passed our other checks, our DFT code's and VASP's sizes differed by over a quarter at 3 of 36 sites of Pd and 12 of 55 of Pt.", "At Pd1, Pd2, Pd3 and Ag, a coarser mesh of k-points may change the gradient by up to a quarter, or by 0.04 × 10²¹ V/m² where it is small.", "Where the asymmetry is near 1, Vzz's sign and axis say little."]}, "run_times": {"this_property": ["Our DFT code, r²SCAN single point with electric field gradients, 2 runs (24 atoms): 63 s (180 k-points) and 75 s (378 k-points) on 16 vCPUs (Intel Xeon)."]}}